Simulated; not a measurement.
{"molecule": "Rh(SiH3)(CO)4", "what": "How tetracarbonyl(silyl)rhodium ionises, takes up an electron and breaks into ions, in the gas", "formula": "C4H3O4RhSi", "ligands": {"SiH3": "silyl", "CO": "carbonyl"}, "about": "Each species is calculated as one molecule in vacuum, in its lowest form found. Molecules are chosen to fill series, and some have never been made.", "series": ["The ions of M(SiH3)(CO)4, in the gas", "The ions of Rh(CO)4X, in the gas", "The ions of Rh(SiH3)(CO)ₙ, in the gas", "Ions by the loss of SiH3 from M(SiH3)(CO)4, in the gas", "Ions by the loss of X from Rh(CO)4X, in the gas", "Ions by the loss of SiH3 from Rh(SiH3)(CO)ₙ, in the gas", "Ions by the loss of CO from M(SiH3)(CO)4, in the gas", "Ions by the loss of CO from Rh(CO)4X, in the gas", "Ions by the loss of CO from Rh(SiH3)(CO)ₙ, in the gas"], "method": {"program": "PySCF 2.15.1, with density fitting. Our own code converges most of its orbitals, by direct minimisation, moves the atoms, and does some of its sums in a faster order.", "structures": "Relaxed in ωB97X-D3(BJ) and def2-TZVP (def2-SVP on C and H past 12 atoms), with core potentials beyond Kr, and with diffuse s and p functions for an anion. Differences of its forces gave the harmonic vibrations. Hirshfeld's charges and spins rest on spherical, spin-restricted Hartree–Fock atoms in their ground configurations, with fractional fillings.", "search": "A neutral's shapes, conformers and spins were searched with the learned potential OrbMol-v2, and then with DFT. Each ion was relaxed in its likely spins, first in def2-SVP, from the neutral's structure, from forms that the potential proposed and, with up to 8 atoms, from stretched and bent ones. It's the lowest form that any start reached, even if its bonds changed. Other isomers weren't searched for, and may lie lower. A second search for Rh(SiH3)(CO)4⁻ started with a neutral ligand pulled off.", "energies": "Differences of single points on those structures, with all electrons and scalar relativity (X2C), in x2c-TZVPPall with diffuse s, p and d functions (on H, x2c-TZVPall with a diffuse s). Each electronic state is the lowest found in ωB97X-D3(BJ), and the other methods start from it. Open shells are unrestricted, and so is a singlet where that was found to lower it. The main method is ωB97M-V, whose VV10 term is added after convergence, and B2GP-PLYP is a double hybrid. Each species has the spin that is lowest in ωB97M-V, unless all three other functionals put another lower. PBE0, and r²SCAN more so, tend to spread a hole or an extra electron too widely, which makes such ions too stable. An anion counts only if it holds its electron, in ωB97M-V and at its own structure, since the energy of one that doesn't depends on the basis.", "shared_terms": "Every method's value includes the same spin–orbit shift, from two-component X2C with Boettger's screening, in a split-valence basis, with 30% exact and 70% non-collinear Slater exchange, whose spin part is scaled where a transition metal's spin would otherwise change. In tests that scaling itself lowered a state by up to 0.14 eV (2% of an ionisation energy), and which states had it isn't recorded. The shift can also miss much of a degenerate level's lowering, which matters most in small radicals of heavy metals. Adiabatic values and thresholds are for 0 K, with the same unscaled zero-point energies. Vertical ones have none. An affinity is positive where the anion lies below the neutral.", "neutrals_whose_search_was_refined_in_PBE0-D3(BJ)_in_dft": ["Rh(CO)4", "SiH3", "CO"]}, "checks_against_measurements": ["On 24 measured vertical ionisation energies of transition metals' compounds (d⁰ and d¹⁰ halides and oxides, metallocenes and two carbonyls), ωB97M-V is off by a mean of 0.22 eV (2.3%), which passes the limit of 5% that was set beforehand, as do its trends. It had no case like this one, so this counts as unchecked.", "On 23 measured adiabatic ionisation energies of transition metals' compounds (small oxides, carbonyls, Cp compounds and three monofluorides), ωB97M-V is off by a mean of 0.22 eV (2.9%), which passes the limit of 5% that was set beforehand, as do its trends. It had no case like this one, so this counts as unchecked.", "On 36 measured adiabatic electron affinities of transition metals' compounds (mostly oxides and carbonyls, with only two halides), ωB97M-V is off by a mean of 0.20 eV (9.8%), which passes the limit of 12% that was set beforehand, as do its trends. It had no case like this one, so this counts as unchecked.", "On 14 measured vertical detachment energies (two thirds of them of metal halides' closed-shell anions), ωB97M-V is off by a mean of 0.13 eV (2.7%), but that is too few to judge. It gave no value for 1 more. Its mean signed error is -2.0%, and its largest is 0.22 eV. Its differences between related molecules are 17% off, and 5 of the 5 that are clearly not zero have the right sign. The other methods' mean errors are PBE0-D3(BJ) 11.1% on 14, r²SCAN-D4 15.0% on 14, B2GP-PLYP-D3(BJ) 5.4% on 14, CCSD(T) 1.2% on 14.", "On 16 measured thresholds of dissociative ionisation (of halomethanes, three hydrides and three carbonyls), ωB97M-V is off by a mean of 0.25 eV (2.1%), which passes the limit of 3% that was set beforehand, as do its trends. It had no case like this one, so this counts as unchecked.", "Vertical affinities and the other thresholds have no check of their own."], "check_of_the_search": "120 of these molecules, of up to 25 atoms, were drawn at random and calculated again from other starts, with twice the search. Of 63 main-group ones, 59 kept their ionisation energies and adiabatic affinity within 0.05 eV (about 0.5% of an ionisation energy), and in 1 a value changed by over 0.2 eV or only one search found the ion. Of 57 with a transition metal, 54 kept their ionisation energies and adiabatic affinity within 0.05 eV (about 0.5% of an ionisation energy), and in none a value changed by over 0.2 eV or only one search found the ion.", "check_in_a_second_code": "Psi4 1.11 repeated ωB97M-V's single points for 56 small molecules drawn at random, from its own first guess and with no search for the electronic state. Of 99 adiabatic ionisation energies and affinities, 88 agree within 0.02 eV (about 0.2% of an ionisation energy, or 1% of an affinity), and 9 differ by over 0.1 eV. In 8 of those Psi4's total energies are the higher, as they would be if it stopped in a higher state. The median difference is 0.3 meV. ", "doubts": ["Some of these results are doubtful; see the notes after them."], "ionisation": {"vertical_ionisation_energy": {"eV": {"ωB97M-V": 8.87, "PBE0-D3(BJ)": 8.96, "r²SCAN-D4": 9.03, "B2GP-PLYP-D3(BJ)": 9.25}, "agreement": "They agree on its sign, and span 0.38 eV (4% of ωB97M-V's).", "of_which_eV": {"spin–orbit": -0.06}}, "adiabatic_ionisation_energy": {"eV": {"ωB97M-V": 7.83, "PBE0-D3(BJ)": 8.01, "r²SCAN-D4": 8.17, "B2GP-PLYP-D3(BJ)": 8.31}, "agreement": "They agree on its sign, and span 0.48 eV (6% of ωB97M-V's).", "of_which_eV": {"zero-point": -0.01, "spin–orbit": 0.0}}, "the_ion's_relaxation_from_the_neutral's_structure_in_ωB97M-V_eV": -1.1, "the_orbital_that_is_emptied_in_ωB97M-V": {"percent_on": {"Rh 4d": 55, "C 2p": 16, "C 2s": 12, "O 2p": 12}, "rms_radius_Å": 1.7, "without_that_electron_it_is_a": "doublet"}}, "attachment": {"adiabatic_electron_affinity": {"eV": {"ωB97M-V": 0.84, "PBE0-D3(BJ)": 1.08, "r²SCAN-D4": 1.27, "B2GP-PLYP-D3(BJ)": 0.9}, "agreement": "They agree on its sign, and span 0.43 eV (51% of ωB97M-V's).", "of_which_eV": {"zero-point": 0.1, "spin–orbit": 0.0}}, "anion's_vertical_detachment_energy": {"eV": {"ωB97M-V": 1.76, "PBE0-D3(BJ)": 2.02, "r²SCAN-D4": 2.1, "B2GP-PLYP-D3(BJ)": 1.78}, "agreement": "They agree on its sign, and span 0.34 eV (19% of ωB97M-V's).", "of_which_eV": {"spin–orbit": 0.0}}, "the_extra_electron's_orbital_in_the_relaxed_anion_in_ωB97M-V": {"percent_on": {"C 2p": 39, "O 2p": 21, "Rh 4d": 13, "Si 3p": 12, "C 2s": 7, "beyond the free atoms' filled and partly filled shells": 4}, "rms_radius_Å": 2.4, "without_that_electron_it_is_a": "singlet"}, "notes": ["At the neutral's structure, Rh(SiH3)(CO)4⁻ isn't bound in these calculations, so no vertical affinity is given."]}, "breaking": {"a_threshold_is": "The least energy that an electron has to bring, for two parts at rest in their lowest forms. An ion can appear later than that, since no barrier or rate of breaking is calculated, and attachment happens only at the molecule's resonances, which aren't calculated either. A negative threshold means that the step gives out energy. To break a bond into neutrals or an ion pair, an electron usually has to excite the molecule first, which can take several eV more than the energy given. Only the breaks that are listed were calculated, and another, such as one within a ligand or the loss of H2 or HX, may need less.", "breaks": [{"parts": [{"species": "Rh(CO)4", "name": "tetracarbonylrhodium", "spins": {"Rh(CO)4": "doublet", "Rh(CO)4⁺": "singlet", "Rh(CO)4⁻": "singlet"}, "in_ωB97M-V_eV": {"adiabatic ionisation energy": 6.41, "adiabatic electron affinity": 2.56}}, {"species": "SiH3", "name": "silyl radical", "spins": {"SiH3": "doublet", "SiH3⁺": "singlet", "SiH3⁻": "singlet"}, "in_ωB97M-V_eV": {"adiabatic ionisation energy": 7.97, "adiabatic electron affinity": 1.45}}], "thresholds": [{"bond dissociation energy at 0 K": "Rh(SiH3)(CO)4 → Rh(CO)4 + SiH3", "eV": {"ωB97M-V": 2.75, "PBE0-D3(BJ)": 2.59, "r²SCAN-D4": 2.54, "B2GP-PLYP-D3(BJ)": 2.94}, "agreement": "They agree on its sign, and span 0.40 eV (15% of ωB97M-V's).", "of_which_eV": {"zero-point": -0.15, "spin–orbit": 0.0}}, {"dissociative ionisation": "e⁻ + Rh(SiH3)(CO)4 → Rh(CO)4⁺ + SiH3 + 2 e⁻", "eV": {"ωB97M-V": 9.16, "PBE0-D3(BJ)": 9.29, "r²SCAN-D4": 9.52, "B2GP-PLYP-D3(BJ)": 9.7}, "agreement": "They agree on its sign, and span 0.54 eV (6% of ωB97M-V's).", "of_which_eV": {"zero-point": -0.09, "spin–orbit": 0.01}, "dissociation_energy_of_Rh(SiH3)(CO)4⁺_into_these_in_ωB97M-V_eV": 1.34}, {"dissociative ionisation": "e⁻ + Rh(SiH3)(CO)4 → Rh(CO)4 + SiH3⁺ + 2 e⁻", "eV": {"ωB97M-V": 10.72, "PBE0-D3(BJ)": 10.81, "r²SCAN-D4": 10.88, "B2GP-PLYP-D3(BJ)": 10.96}, "agreement": "They agree on its sign, and span 0.24 eV (2% of ωB97M-V's).", "of_which_eV": {"zero-point": -0.12, "spin–orbit": 0.0}, "dissociation_energy_of_Rh(SiH3)(CO)4⁺_into_these_in_ωB97M-V_eV": 2.9}, {"dissociative attachment": "e⁻ + Rh(SiH3)(CO)4 → Rh(CO)4⁻ + SiH3", "eV": {"ωB97M-V": 0.19, "PBE0-D3(BJ)": -0.11, "r²SCAN-D4": -0.37, "B2GP-PLYP-D3(BJ)": -0.25}, "agreement": "They disagree on its sign, and span 0.56 eV (295% of ωB97M-V's).", "of_which_eV": {"zero-point": -0.15, "spin–orbit": 0.0}, "dissociation_energy_of_Rh(SiH3)(CO)4⁻_into_these_in_ωB97M-V_eV": 1.03}, {"dissociative attachment": "e⁻ + Rh(SiH3)(CO)4 → Rh(CO)4 + SiH3⁻", "eV": {"ωB97M-V": 1.3, "PBE0-D3(BJ)": 1.27, "r²SCAN-D4": 1.27, "B2GP-PLYP-D3(BJ)": 1.7}, "agreement": "They agree on its sign, and span 0.43 eV (33% of ωB97M-V's).", "of_which_eV": {"zero-point": -0.2, "spin–orbit": 0.0}, "dissociation_energy_of_Rh(SiH3)(CO)4⁻_into_these_in_ωB97M-V_eV": 2.14}, {"ion pair": "e⁻ + Rh(SiH3)(CO)4 → Rh(CO)4⁺ + SiH3⁻ + e⁻", "eV": {"ωB97M-V": 7.72, "PBE0-D3(BJ)": 7.98, "r²SCAN-D4": 8.25, "B2GP-PLYP-D3(BJ)": 8.46}, "agreement": "They agree on its sign, and span 0.74 eV (10% of ωB97M-V's).", "of_which_eV": {"zero-point": -0.15, "spin–orbit": 0.01}}]}, {"parts": [{"species": "Rh(SiH3)(CO)3", "name": "tricarbonyl(silyl)rhodium", "spins": {"Rh(SiH3)(CO)3": "singlet", "Rh(SiH3)(CO)3⁺": "doublet", "Rh(SiH3)(CO)3⁻": "doublet"}, "in_ωB97M-V_eV": {"adiabatic ionisation energy": 8.07, "adiabatic electron affinity": 1.47}}, {"species": "CO", "name": "carbon monoxide", "spins": {"CO": "singlet", "CO⁺": "doublet"}, "in_ωB97M-V_eV": {"adiabatic ionisation energy": 14.21}, "notes": ["No form of CO⁻ was found that holds its electron and lies less than 1 eV above CO, in ωB97X-D3(BJ) and without zero-point energy."]}], "thresholds": [{"bond dissociation energy at 0 K": "Rh(SiH3)(CO)4 → Rh(SiH3)(CO)3 + CO", "eV": {"ωB97M-V": 0.66, "PBE0-D3(BJ)": 0.85, "r²SCAN-D4": 1.03, "B2GP-PLYP-D3(BJ)": 1.03}, "agreement": "They agree on its sign, and span 0.37 eV (56% of ωB97M-V's).", "of_which_eV": {"zero-point": -0.09, "spin–orbit": 0.0}}, {"dissociative ionisation": "e⁻ + Rh(SiH3)(CO)4 → Rh(SiH3)(CO)3⁺ + CO + 2 e⁻", "eV": {"ωB97M-V": 8.73, "PBE0-D3(BJ)": 9.07, "r²SCAN-D4": 9.3, "B2GP-PLYP-D3(BJ)": 9.34}, "agreement": "They agree on its sign, and span 0.61 eV (7% of ωB97M-V's).", "of_which_eV": {"zero-point": -0.1, "spin–orbit": 0.0}, "dissociation_energy_of_Rh(SiH3)(CO)4⁺_into_these_in_ωB97M-V_eV": 0.91}, {"dissociative ionisation": "e⁻ + Rh(SiH3)(CO)4 → Rh(SiH3)(CO)3 + CO⁺ + 2 e⁻", "eV": {"ωB97M-V": 14.88, "PBE0-D3(BJ)": 14.83, "r²SCAN-D4": 14.86, "B2GP-PLYP-D3(BJ)": 15.06}, "agreement": "They agree on its sign, and span 0.23 eV (2% of ωB97M-V's).", "of_which_eV": {"zero-point": -0.09, "spin–orbit": 0.0}, "dissociation_energy_of_Rh(SiH3)(CO)4⁺_into_these_in_ωB97M-V_eV": 7.05}, {"dissociative attachment": "e⁻ + Rh(SiH3)(CO)4 → Rh(SiH3)(CO)3⁻ + CO", "eV": {"ωB97M-V": -0.81, "PBE0-D3(BJ)": -0.82, "r²SCAN-D4": -0.92, "B2GP-PLYP-D3(BJ)": -0.81}, "agreement": "They agree on its sign, and span 0.11 eV (14% of ωB97M-V's).", "of_which_eV": {"zero-point": -0.13, "spin–orbit": 0.0}, "dissociation_energy_of_Rh(SiH3)(CO)4⁻_into_these_in_ωB97M-V_eV": 0.02}, {"ion pair": "e⁻ + Rh(SiH3)(CO)4 → Rh(SiH3)(CO)3⁻ + CO⁺ + e⁻", "eV": {"ωB97M-V": 13.4, "PBE0-D3(BJ)": 13.15, "r²SCAN-D4": 12.92, "B2GP-PLYP-D3(BJ)": 13.22}, "agreement": "They agree on its sign, and span 0.48 eV (4% of ωB97M-V's).", "of_which_eV": {"zero-point": -0.13, "spin–orbit": 0.0}}]}], "notes": ["In ωB97M-V the lowest dissociative ionisation here is e⁻ + Rh(SiH3)(CO)4 → Rh(SiH3)(CO)3⁺ + CO + 2 e⁻, at 8.73 eV. It's the lowest in the other methods too.", "In ωB97M-V the lowest dissociative attachment here is e⁻ + Rh(SiH3)(CO)4 → Rh(SiH3)(CO)3⁻ + CO, at -0.81 eV. It's the lowest in the other methods too."]}, "structures": [{"species": "Rh(SiH3)(CO)4", "spin": "singlet", "spins_relaxed": ["singlet", "triplet"], "starts_relaxed": {"by the learned potential": 22, "by DFT": 3}, "in_ωB97X-D3(BJ)": {"parts": [{"part": "Rh", "count": 1, "Hirshfeld_charge_e": 0.15}, {"part": "SiH3", "count": 1, "distances_Å": {"Rh–Si": 2.399}, "Hirshfeld_charge_e": -0.1}, {"part": "CO", "count": 3, "distances_Å": {"Rh–C": 1.951}, "Hirshfeld_charge_e": -0.02}, {"part": "CO", "count": 1, "distances_Å": {"Rh–C": 1.982}, "Hirshfeld_charge_e": 0.01}], "angles_degrees": {"C–Rh–C": [97, 118, 119], "C–Rh–Si": [83, 180]}, "zero_point_energy_eV": 1.58, "atoms_Å": "Rh 0.000 0.000 0.000; Si -0.833 -2.230 -0.296; H 0.257 -3.169 -0.675; H -1.454 -2.747 0.953; H -1.865 -2.287 -1.365; C 0.531 -0.209 -1.865; O 0.831 -0.349 -2.954; C 0.693 1.842 0.241; O 1.091 2.894 0.379; C -1.870 0.393 0.396; O -2.965 0.602 0.625; C 1.081 -0.846 1.386; O 1.700 -1.359 2.192"}}, {"species": "Rh(SiH3)(CO)4⁺", "spin": "doublet", "⟨S²⟩_in_ωB97M-V": 0.75, "starts_relaxed": {"by the learned potential": 22, "by DFT": 3}, "in_ωB97X-D3(BJ)": {"parts": [{"part": "Rh", "count": 1, "Hirshfeld_charge_e": 0.3, "Hirshfeld_spin": 0.72}, {"part": "SiH3", "count": 1, "distances_Å": {"Rh–Si": 2.428}, "Hirshfeld_charge_e": 0.09, "Hirshfeld_spin": 0.04}, {"part": "CO", "count": 2, "distances_Å": {"Rh–C": 1.99}, "Hirshfeld_charge_e": 0.16, "Hirshfeld_spin": 0.06}, {"part": "CO", "count": 1, "distances_Å": {"Rh–C": 2.015}, "Hirshfeld_charge_e": 0.15, "Hirshfeld_spin": 0.09}, {"part": "CO", "count": 1, "distances_Å": {"Rh–C": 2.109}, "Hirshfeld_charge_e": 0.15, "Hirshfeld_spin": 0.03}], "angles_degrees": {"C–Rh–C": [96, 97, 99, 160], "C–Rh–Si": [82, 88, 172]}, "zero_point_energy_eV": 1.575, "atoms_Å": "Rh 0.000 0.000 0.000; Si 1.357 -1.924 -0.591; H 2.115 -1.615 -1.823; H 2.280 -2.222 0.527; H 0.377 -3.014 -0.803; C -0.175 0.153 -1.977; O -0.250 0.268 -3.093; C 1.698 1.074 0.155; O 2.670 1.634 0.230; C -1.402 1.500 0.483; O -2.137 2.307 0.740; C 0.098 -0.817 1.812; O 0.180 -1.252 2.846"}}, {"species": "Rh(SiH3)(CO)4⁻", "spin": "doublet", "⟨S²⟩_in_ωB97M-V": 0.76, "starts_relaxed": {"by the learned potential": 18, "by DFT": 4}, "in_ωB97X-D3(BJ)": {"parts": [{"part": "Rh", "count": 1, "Hirshfeld_charge_e": 0.11, "Hirshfeld_spin": 0.21}, {"part": "SiH3", "count": 1, "distances_Å": {"Rh–Si": 2.371}, "Hirshfeld_charge_e": -0.29, "Hirshfeld_spin": 0.1}, {"part": "CO", "count": 1, "distances_Å": {"Rh–C": 1.936}, "Hirshfeld_charge_e": -0.18, "Hirshfeld_spin": 0.08}, {"part": "CO", "count": 1, "distances_Å": {"Rh–C": 2.229}, "Hirshfeld_charge_e": -0.3, "Hirshfeld_spin": 0.5}, {"part": "CO", "count": 2, "distances_Å": {"Rh–C": 1.915}, "Hirshfeld_charge_e": -0.18, "Hirshfeld_spin": 0.05}], "angles_degrees": {"C–Rh–C": [90, 91, 96, 119, 120], "C–Rh–Si": [87, 88, 177]}, "zero_point_energy_eV": 1.481, "atoms_Å": "Rh 0.000 0.000 0.000; Si -0.754 -2.245 -0.112; H 0.180 -3.208 -0.791; H -1.006 -2.895 1.220; H -2.050 -2.456 -0.845; C 0.067 -0.032 -1.934; O 0.062 -0.175 -3.078; C 0.709 2.100 0.233; O 0.883 2.701 1.220; C -1.637 0.434 0.893; O -2.636 0.612 1.440; C 1.488 -0.627 1.029; O 2.343 -1.072 1.661"}}], "notes_on_the_results": {"doubts": ["ωB97M-V lies 0.33 eV outside the other functionals' range for e⁻ + Rh(SiH3)(CO)4 → Rh(SiH3)(CO)3⁺ + CO + 2 e⁻ (and over 0.3 eV for 1 more threshold), so the main value is unsure. In smaller compounds of transition metals where it did so, CCSD(T) usually lay towards the others."]}, "run_times": ["search over shapes, conformers and spins, with the learned potential OrbMol-v2, 2 runs (11 to 13 atoms): 30 to 54 s each on 4 vCPUs (AMD EPYC).", "ωB97X-D3(BJ) relaxations of a neutral species, with its vibrations, and its single points in four functionals and with spin–orbit coupling, and its ions at that structure, its Hartree–Fock orbitals and its dipole in small fields, in PySCF, 3 runs (9 to 13 atoms): 879 to 1,994 s each on 8 vCPUs (AMD EPYC).", "search over the ions' shapes, conformers and spins, with the learned potential OrbMol-v2, 4 runs (4 to 13 atoms): 14 to 53 s each on 4 vCPUs (AMD EPYC).", "ωB97X-D3(BJ) relaxations of a cation, with its vibrations, and its single points in four functionals and with spin–orbit coupling, in PySCF, 3 runs (9 to 13 atoms): 752 to 1,774 s each on 8 vCPUs (AMD EPYC, Intel Xeon).", "ωB97X-D3(BJ) relaxations of an anion, with its vibrations, and its single points in four functionals and with spin–orbit coupling, in PySCF, 3 runs (9 to 13 atoms): 1,022 to 1,878 s each on 8 vCPUs (AMD EPYC).", "ωB97X-D3(BJ) relaxations of an anion, with its vibrations, and its single points in four functionals and with spin–orbit coupling, in PySCF (13 atoms): 1,009 s on 16 vCPUs (AMD EPYC).", "ωB97X-D3(BJ) relaxations of a neutral species, with its vibrations, and its single points in four functionals and with spin–orbit coupling, and its ions at that structure, its Hartree–Fock orbitals and its dipole in small fields, in PySCF, 2 runs (2 to 4 atoms): 21 to 38 s each on 4 vCPUs (AMD EPYC, Intel Xeon).", "ωB97X-D3(BJ) relaxations of a cation, with its vibrations, and its single points in four functionals and with spin–orbit coupling, in PySCF, 2 runs (2 to 4 atoms): 26 to 35 s each on 4 vCPUs (AMD EPYC).", "ωB97X-D3(BJ) relaxations of an anion, with its vibrations, and its single points in four functionals and with spin–orbit coupling, in PySCF (4 atoms): 55 s on 4 vCPUs (AMD EPYC).", "ωB97X-D3(BJ) relaxations of an anion, in PySCF (2 atoms): 14 s on 4 vCPUs (AMD EPYC)."]}